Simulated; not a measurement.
{"property": "formation energy and charge levels of a defect in a 2D semiconductor or insulator", "host": "monolayer MoSe₂ (2H)", "formula": "MoSe2", "defect": "Sn on a site of Mo beside an adatom of H", "symbol": "Sn_Mo–H_ad", "series": ["Atoms on a site of Mo, beside an adatom of H, in monolayer MoSe₂, with what is put in changing", "Monolayers with Sn on the site of a cation beside H as an adatom, with the host changing"], "method": "Plane-wave PAW DFT in our DFT code, on a free-standing monolayer that repeats only in its plane, with no symmetry and no vibrations. r²SCAN+rVV10 made 113 rough relaxations in a cell of 48 sites at one k-point, from different sites, remade bonds, random moves and net spins, and from the lowest neutral shapes among 120 relaxations in a learned potential. The search had no starts from the learned potential PET-MAD. In 3,051 other cases its starts gave a neutral form over 0.1 eV (4% of a typical gap) below the other first starts' in 1.0%, and such a form of another defect in 2.4%. That test covered only neutral states. r²SCAN+rVV10 relaxed the lowest few at each charge in the main cell of 108 sites at Γ, and HSE06, which has no dispersion here, relaxed the lowest few of those, and each charge's shape at the next. r²SCAN+rVV10 also tried HSE06's lowest. rev-vdW-DF2 relaxed only r²SCAN+rVV10's lowest, or failing that HSE06's. Each of these three functionals has its own lattice, which is held. Forces were brought under 0.025 eV/Å. The charges from −2 to +2 were tried. The screened hybrid is a single point on HSE06's structure. It is r²SCAN with a share of exact exchange that follows the sheet's calculated screening, from 6% at short range to 100% at long range. Spin–orbit coupling is only in the values that name it, which are single points with any moment along the normal. Each listed charge's lowest state in the main cell was tested by our DFT code's search for lower electronic states. A charged cell is corrected to a lone defect by our own form of the dielectric-slab correction (after Komsa and others, Phys. Rev. X 4, 031044), with r²SCAN+rVV10's static polarisabilities and the far atoms' potentials.", "lab_check_and_known_error": "This kind missed its lab check for levels, sites and ionisation energies, and passed it for the type of doping. The levels were measured by tunnelling in Mo and W dichalcogenides on substrates, while these sheets are free, and are themselves uncertain by 0.1 to 0.35 eV. With spin–orbit shifts added, HSE06's one-electron levels missed 21 measured depths by 0.30 eV on average (14% of the gap, against a mark of 10%), mostly by being shallower, and ordered 87% of clearly different pairs rightly. Its charge transition levels missed 12 by 0.29 eV (15%), the screened hybrid's by 0.27 (14%), and both ordered only 55% rightly. HSE06 had the measured type of doping in 24 of 26 cases, and the site, shape or spin in 10 of 14, some of them measured on thicker crystals, and two hosts' ionisation energies missed by 3% on average. Before doubtful measurements were set aside those were 25 of 29, 10 of 15 and, for three hosts, 6%. No formation energy was checked against a measurement. In r²SCAN+rVV10, and mostly in Mo and W dichalcogenides, a cell about twice as large moved formation energies and levels by 0.02 eV on average (under 1% of the mean energy or gap), though a shallow carrier's can move by 0.2. In that functional VASP repeated 49 formation energies to 0.02 eV on average (0.7% of their mean size), and 99 levels to under 0.01 eV (0.3% of the gap). In 59 cases from across this kind, a search with three times the starts found an HSE06 state that was over 0.1 eV lower (4% of a typical gap) at 10 of 195 charges, by up to 0.85 eV, though at none in a Mo or W dichalcogenide.", "definitions": "A defect counts as named while its guests stay near their sites and no other atom leaves its own by most of a bond. Other defects of the same atoms, such as swaps, weren't searched in full. Charge transition levels are thermodynamic, between the lowest shapes and spins found at each charge, and include the weakly screened energy of charging a sheet in vacuum. Of the band gaps, only the screened hybrid's and G₀W₀'s have that energy too, so a level just beyond another method's edge (a negative depth) can be inside a free sheet's gap. The screened hybrid's depths can be a few tenths of an eV too large, as its gap is mostly wider than G₀W₀'s and lacks spin–orbit coupling. A substrate or a dielectric would narrow the gap, and make donors and acceptors shallower. A carrier spreads over the cell if its mean weight on the outer half of the atoms is over 60% of that on all. A charge that is only such a carrier isn't counted, and a method that doesn't hold a charge has no value for its levels. A defect that is positive at mid-gap acts as a donor, and one that is negative as an acceptor, while a neutral one may still be a deep trap. There two charges are given where a level lies within 0.1 eV, and a neutral defect's spread carrier counts as given up. The screening length is 2π times the in-plane polarisability. One-electron levels are Kohn–Sham eigenvalues above that method's valence band, aligned by the far atoms with no charge correction. They're among the ten bands on either side of the last filled one, less those that spread over the cell. Without spin or spin–orbit coupling each holds two electrons. HSE06's solid reservoirs have r²SCAN+rVV10's cells, which are scaled to its own minimum unless they hold layers, chains or molecules. In a limit that is rich in one of the host's elements, the monolayer sets the other's, and no further compound is considered. A method in which the monolayer is unstable against its elements has no such limits. Heights count from the bent sheet, and nearest atoms are in Å from the defect's middle, with z along the normal. Moments are Hirshfeld's. A small v is a vacancy.", "notes": ["In HSE06 and r²SCAN+rVV10 neutral Sn_Mo–H_ad is metastable, since the same atoms are lower as another defect, which is described at the end. No barrier between them was calculated, and no other neutral value is of that form.", "Sn_Mo–H_ad(+1) has another spin within 0.05 eV in HSE06, so its spin is undecided.", "In HSE06 the level to the charge +2 lies well inside the valence band, and isn't listed.", "In r²SCAN+rVV10 the level to the charge -2 lies well inside the conduction band, and isn't listed."], "host_values": {"lattice_constants_Å": {"HSE06": [3.281], "r²SCAN+rVV10": [3.304], "rev-vdW-DF2": [3.304]}, "bonds_in_HSE06_Å": {"Mo–Se": [2.51]}, "band_gap_eV": {"HSE06": 1.98, "screened hybrid": 2.44, "r²SCAN+rVV10": 1.57, "rev-vdW-DF2": 1.49, "r²SCAN+rVV10 with spin–orbit coupling": 1.46, "G₀W₀ from r²SCAN, on HSE06's structure": 2.18}, "valence_band_from_the_vacuum_eV": {"HSE06": -5.72, "screened hybrid": -5.99, "r²SCAN+rVV10": -5.58, "rev-vdW-DF2": -5.53, "r²SCAN+rVV10 with spin–orbit coupling": -5.48}, "static_screening_length_in_r²SCAN+rVV10_Å": 49.5, "carriers_trapped_by_the_perfect_sheet": {"about": "In the same cells and methods, the sheet with no defect was searched for a pair of holes or of electrons that traps itself, from joined atoms and broken bonds, and in HSE06 for a single carrier, from a few distortions. A positive depth means that they are lower trapped than in the band, and a negative one that the state is metastable. No barrier to trapping was calculated, and none of this was checked against a measurement.", "states": [{"carriers": "an electron", "structure_in_HSE06": "No bond is made or broken. The largest moment is 0.53 μB, on Mo.", "transition": "(0/-1)", "below_the_conduction_band_eV": {"HSE06": -0.29, "screened hybrid": -0.07}}]}, "formation_energy_eV_per_formula_unit": {"HSE06": -2.31, "r²SCAN+rVV10": -2.05, "rev-vdW-DF2": -1.85}}, "formation_energy_when_neutral_eV": {"caution": "Some of these results are doubtful; see the notes after them.", "from α-Sn, H₂ gas and bcc Mo": {"HSE06": 4.82, "r²SCAN+rVV10": 4.49, "rev-vdW-DF2": 4.51}, "on the two limits": "They are lower bounds, since a guest's own compounds with the host's elements may form first, which can raise them by several eV.", "Mo-rich, with Sn from α-Sn and H from H₂ gas": {"HSE06": 4.82, "r²SCAN+rVV10": 4.49, "rev-vdW-DF2": 4.51}, "Se-rich, with Sn from α-Sn and H from H₂ gas": {"HSE06": 2.51, "r²SCAN+rVV10": 2.44, "rev-vdW-DF2": 2.66}, "notes_on_the_results": {"caution": ["At the charge 0 the same atoms were 0.1 eV lower as another defect, in HSE06, which isn't counted."]}}, "energy_to_part_it_into_its_two_neutral_defects_eV": {"HSE06": 1.59, "r²SCAN+rVV10": 1.55, "rev-vdW-DF2": 1.61}, "charge_with_the_Fermi_level_at_mid_gap": {"HSE06": "0 or -1", "screened hybrid": "0", "r²SCAN+rVV10": "0", "rev-vdW-DF2": "0 or -1"}, "charges_stable_within_the_gap": {"HSE06": [1, 0, -1], "screened hybrid": [1, 0, -1]}, "charge_transition_levels": [{"transition": "(+1/0)", "caution": "Some of these results are doubtful; see the notes after them.", "from_the_vacuum_eV": {"HSE06": -5.37, "screened hybrid": -5.38, "r²SCAN+rVV10": -5.42, "rev-vdW-DF2": -5.53, "r²SCAN+rVV10 with spin–orbit coupling": -5.41}, "above_the_valence_band_eV": {"HSE06": 0.35, "screened hybrid": 0.61, "r²SCAN+rVV10": 0.16, "rev-vdW-DF2": 0.0, "r²SCAN+rVV10 with spin–orbit coupling": 0.07}, "below_the_conduction_band_eV": {"HSE06": 1.63, "screened hybrid": 1.83, "r²SCAN+rVV10": 1.41, "rev-vdW-DF2": 1.49, "r²SCAN+rVV10 with spin–orbit coupling": 1.4}, "notes_on_the_results": {"caution": ["At the charge 0 the same atoms were 0.1 eV lower as another defect, in HSE06, which isn't counted."]}}, {"transition": "(0/-1)", "caution": "Some of these results are doubtful; see the notes after them.", "from_the_vacuum_eV": {"HSE06": -4.64, "screened hybrid": -4.65, "r²SCAN+rVV10": -4.69, "rev-vdW-DF2": -4.72, "r²SCAN+rVV10 with spin–orbit coupling": -4.68}, "above_the_valence_band_eV": {"HSE06": 1.08, "screened hybrid": 1.33, "r²SCAN+rVV10": 0.89, "rev-vdW-DF2": 0.81, "r²SCAN+rVV10 with spin–orbit coupling": 0.8}, "below_the_conduction_band_eV": {"HSE06": 0.9, "screened hybrid": 1.1, "r²SCAN+rVV10": 0.68, "rev-vdW-DF2": 0.68, "r²SCAN+rVV10 with spin–orbit coupling": 0.66}, "notes_on_the_results": {"caution": ["At the charge 0 the same atoms were 0.1 eV lower as another defect, in HSE06, which isn't counted. At the charge -1 the same atoms were 0.3 eV lower as another defect, in r²SCAN+rVV10's rough search, which isn't counted."]}}], "agreement_of_the_methods": "HSE06, r²SCAN+rVV10 and rev-vdW-DF2 agree on the sign of the formation energy from the elements, and span 0.33 eV, or 7% of the largest. HSE06, screened hybrid, r²SCAN+rVV10 and rev-vdW-DF2 agree on its charge at mid-gap, though a level lies close to there. From the vacuum, the 4 functionals' (+1/0) levels span 0.16 eV, or 8% of HSE06's gap. From the vacuum, the 4 functionals' (0/-1) levels span 0.08 eV, or 4% of HSE06's gap.", "states": [{"charge": 1, "method": "HSE06", "net_spin_μB": 2, "structure": "One Sn lies 0.31 Å along the normal and 0.52 Å sideways from a site of Mo, with 5 Se at 2.56 (×2), 2.62 (×2) and 2.65 Å and 4 Mo at 2.96 (×2) and 3.50 (×2) Å. From it, that site's other neighbours are 1 Se at 3.33 Å. One H lies 1.24 Å beyond the sheet's outer plane of atoms, leaning from its nearest atom, with 1 Se at 1.48 Å. The Sn and the H are 4.78 Å apart.", "largest_moments_μB": ["Mo 0.55", "Mo 0.55", "Mo 0.34", "Mo 0.34", "Mo 0.09", "Mo 0.09"], "Bader_charges_e": ["Sn +1.20", "H -0.06"], "one_electron_levels_in_the_gap_eV": {"HSE06": ["1.52: up, empty, 71% on Mo, 29% on Se", "1.71: up, empty, 57% on Mo, 40% on Se", "1.91: up, empty, 49% on Mo, 43% on Se, 8% on Sn", "0.92: down, empty, 69% on Mo, 25% on Se, 5% on Sn", "1.09: down, empty, 68% on Mo, 30% on Se"], "r²SCAN+rVV10 with spin–orbit coupling": ["0.42: empty", "0.56: empty", "1.08: empty", "1.27: empty", "1.42: empty"]}, "charge_correction_eV": 0.75, "nearest_atoms": ["Sn 1.50 0.87 -0.34", "H -1.50 -0.87 2.95", "Se -0.71 -0.41 1.79", "Se -0.62 -0.36 -1.36", "Se 2.77 -0.44 1.54", "Se 1.00 2.62 1.54", "Se 0.97 2.84 -1.89", "Se 2.94 -0.58 -1.89", "Se -2.31 -3.28 1.76", "Se -4.00 -0.36 1.76", "Mo 2.76 3.54 -0.12", "Mo 4.44 0.62 -0.12", "Mo -0.70 -2.38 0.13", "Mo -2.41 0.58 0.13", "Mo -0.65 3.61 -0.05", "Mo 2.80 -2.37 -0.05", "Se 4.39 2.53 -1.76", "Se 1.11 -3.21 1.66", "Se -2.23 2.57 1.66", "Se 4.34 2.50 1.54"], "next_states_found": [{"higher_by_eV": {"HSE06": 0.0}, "net_spin_μB": 0, "structure": "One Sn lies 0.32 Å along the normal and 0.52 Å sideways from a site of Mo, with 5 Se at 2.56 (×2), 2.62 (×2) and 2.64 Å and 4 Mo at 2.96 (×2) and 3.50 (×2) Å. From it, that site's other neighbours are 1 Se at 3.33 Å. One H lies 1.24 Å beyond the sheet's outer plane of atoms, leaning from its nearest atom, with 1 Se at 1.48 Å. The Sn and the H are 4.79 Å apart. Its moments are opposed (a broken-symmetry state), so this isn't a true gap between multiplets."}, {"higher_by_eV": {"HSE06": 0.13}, "net_spin_μB": 2, "structure": "One Sn lies 0.36 Å along the normal and 0.53 Å sideways from a site of Mo, with 5 Se at 2.55 (×2) and 2.64 (×3) Å and 4 Mo at 2.96 (×2) and 3.50 (×2) Å. From it, that site's other neighbours are 1 Se at 3.68 Å. One H lies 1.76 Å along the normal and 0.82 Å sideways from a site of Mo, with 1 Se at 1.48 Å. The sheet bends by 0.1 Å across the cell. The Sn and the H are 2.56 Å apart."}]}, {"charge": 0, "method": "HSE06", "net_spin_μB": 1, "structure": "One Sn lies 0.30 Å along the normal and 0.51 Å sideways from a site of Mo, with 5 Se at 2.56 (×2), 2.60 and 2.63 (×2) Å and 4 Mo at 2.97 (×2), 3.49 and 3.51 Å. From it, that site's other neighbours are 1 Se at 3.29 Å. One H lies 1.22 Å beyond the sheet's outer plane of atoms, leaning from its nearest atom, with 1 Se at 1.48 Å. The Sn and the H are 4.74 Å apart.", "largest_moments_μB": ["Mo 0.57", "Mo 0.34", "Mo -0.25", "Mo 0.24", "Mo 0.09"], "Bader_charges_e": ["Sn +1.21", "H -0.08"], "one_electron_levels_in_the_gap_eV": {"HSE06": ["0.12: up, filled, 62% on Mo, 34% on Se", "0.31: up, filled, 69% on Mo, 29% on Se", "1.62: up, empty, 65% on Mo, 33% on Se", "0.11: down, filled, 62% on Mo, 34% on Se", "0.35: down, filled, 69% on Mo, 28% on Se", "1.08: down, empty, 69% on Mo, 29% on Se"], "r²SCAN+rVV10 with spin–orbit coupling": ["0.04 (×2): filled", "0.27: filled", "0.31: filled", "0.57: empty", "1.23: empty"]}, "nearest_atoms": ["Sn 1.48 0.88 -0.34", "H -1.48 -0.88 2.92", "Se -0.68 -0.42 1.77", "Se -0.59 -0.36 -1.37", "Se 2.73 -0.42 1.53", "Se 2.91 -0.57 -1.88", "Se 1.01 2.66 1.54", "Se 0.98 2.87 -1.88", "Se -2.30 -3.27 1.74", "Se -3.98 -0.36 1.76", "Mo 4.44 0.61 -0.12", "Mo 2.75 3.56 -0.12", "Mo -2.39 0.57 0.12", "Mo -0.65 -2.38 0.11", "Mo 2.76 -2.38 -0.05", "Mo -0.64 3.63 -0.05", "Se 4.38 2.53 -1.75", "Se 1.11 -3.23 1.66", "Se -2.21 2.56 1.65", "Se 4.33 2.50 1.54"], "next_states_found": [{"higher_by_eV": {"HSE06": 0.14}, "net_spin_μB": 1, "structure": "One Sn lies 0.35 Å along the normal and 0.51 Å sideways from a site of Mo, with 5 Se at 2.55 (×2), 2.62 (×2) and 2.65 Å and 4 Mo at 2.98 (×2), 3.49 and 3.51 Å. From it, that site's other neighbours are 1 Se at 3.63 Å. One H lies 1.76 Å along the normal and 0.79 Å sideways from a site of Mo, with 1 Se at 1.48 Å. The sheet bends by 0.1 Å across the cell. The Sn and the H are 2.52 Å apart."}]}, {"charge": -1, "method": "HSE06", "net_spin_μB": 0, "structure": "One Sn lies 0.28 Å along the normal and 0.51 Å sideways from a site of Mo, with 5 Se at 2.56 (×2) and 2.60 (×3) Å and 4 Mo at 2.98 (×2) and 3.50 (×2) Å. From it, that site's other neighbours are 1 Se at 3.25 Å. One H lies 1.19 Å beyond the sheet's outer plane of atoms, leaning from its nearest atom, with 1 Se at 1.48 Å. The Sn and the H are 4.71 Å apart.", "Bader_charges_e": ["Sn +1.24", "H -0.09"], "one_electron_levels_in_the_gap_eV": {"HSE06": ["0.24: filled, 59% on Mo, 36% on Se, 5% on Sn", "0.38: filled, 68% on Mo, 28% on Se", "0.47: filled, 69% on Mo, 30% on Se"], "r²SCAN+rVV10 with spin–orbit coupling": ["0.15 (×2): filled", "0.33 (×2): filled", "0.42 (×2): filled"]}, "charge_correction_eV": 0.69, "nearest_atoms": ["Sn 1.50 0.86 -0.31", "H -1.50 -0.86 2.89", "Se -0.67 -0.39 1.75", "Se -0.57 -0.33 -1.36", "Se 1.00 2.62 1.54", "Se 2.77 -0.44 1.54", "Se 2.94 -0.58 -1.87", "Se 0.97 2.83 -1.87", "Se -2.29 -3.26 1.73", "Se -3.96 -0.35 1.73", "Mo 4.46 0.59 -0.11", "Mo 2.74 3.57 -0.11", "Mo -2.37 0.63 0.10", "Mo -0.64 -2.36 0.10", "Mo -0.68 3.59 -0.05", "Mo 2.77 -2.39 -0.05", "Se 4.36 2.52 -1.73", "Se 1.11 -3.23 1.66", "Se -2.24 2.57 1.66", "Se 4.32 2.50 1.54"], "next_states_found": [{"higher_by_eV": {"HSE06": 0.16}, "net_spin_μB": 0, "structure": "One Sn lies 0.32 Å along the normal and 0.51 Å sideways from a site of Mo, with 5 Se at 2.56 (×2), 2.59 and 2.63 (×2) Å and 4 Mo at 2.98 (×2) and 3.50 (×2) Å. From it, that site's other neighbours are 1 Se at 3.57 Å. One H lies 1.78 Å along the normal and 0.76 Å sideways from a site of Mo, with 1 Se at 1.48 Å. The Sn and the H are 2.49 Å apart."}]}], "lowest_neutral_shapes_of_the_search": [{"method": "r²SCAN+rVV10, roughly, in the small cell", "above_the_lowest_eV": 0.0, "net_spin_μB": 1, "structure": "One Sn lies 0.34 Å along the normal and 0.51 Å sideways from a site of Mo, with 5 Se at 2.56 (×2), 2.61, 2.63 and 2.66 Å and 4 Mo at 2.98 (×2), 3.49 and 3.51 Å. From it, that site's other neighbours are 1 Se at 3.64 Å. One H lies 1.76 Å along the normal and 0.81 Å sideways from a site of Mo, with 1 Se at 1.49 Å. The Sn and the H are 2.51 Å apart."}, {"method": "r²SCAN+rVV10, roughly, in the small cell", "above_the_lowest_eV": 0.01, "net_spin_μB": 1, "structure": "One Sn lies 0.28 Å along the normal and 0.51 Å sideways from a site of Mo, with 5 Se at 2.56 (×2), 2.60, 2.62 and 2.65 Å and 4 Mo at 2.98 (×2), 3.48 and 3.51 Å. From it, that site's other neighbours are 1 Se at 3.29 Å. One H lies 1.23 Å beyond the sheet's outer plane of atoms, leaning from its nearest atom, with 1 Se at 1.48 Å. The Sn and the H are 4.75 Å apart."}], "the_same_neutral_atoms_as_another_defect": {"lower_by_eV": {"HSE06": 0.12, "r²SCAN+rVV10": 0.17}, "method": "HSE06", "net_spin_μB": 1, "structure": "One Sn lies 0.16 Å sideways from a site of Mo, with 6 Se at 2.61 (×2), 2.64 (×2) and 2.74 (×2) Å and 5 Mo at 3.28, 3.31, 3.37, 3.48 and 3.50 Å. One H lies in the sheet's middle plane, bridging two atoms, with 2 Mo at 1.83 Å. The Sn and the H are 2.31 Å apart."}, "run_times": ["r²SCAN+rVV10 single point in our DFT code (48 atoms): 16 s on 4 vCPUs (AMD EPYC).", "r²SCAN+rVV10 rough relaxations of the search, up to eight in turn, in our DFT code, 17 runs (49 atoms): 199 to 2,314 s each on 4 vCPUs (AMD EPYC 9755).", "relaxations with a learned potential, and not DFT (49 atoms): 3 s on one shared H100.", "r²SCAN+rVV10 single point in our DFT code, 6 runs (108 to 109 atoms): 47 to 239 s each on 16 vCPUs (AMD EPYC, AMD EPYC 9755).", "r²SCAN+rVV10 relaxation in our DFT code, 14 runs (109 atoms): 161 to 582 s each on 16 vCPUs (AMD EPYC 9755, Intel Xeon 6975P-C).", "HSE06 single point in our DFT code (108 atoms): 20 s on one H200.", "HSE06 relaxation in our DFT code, 11 runs (109 atoms): 15 to 41 s each on one H100.", "r²SCAN+rVV10 search for a lower electronic state in our DFT code, 6 runs (109 atoms): 598 to 2,396 s each on 16 vCPUs (AMD EPYC 9755, Intel Xeon 6975P-C, Intel Xeon Platinum 8488C).", "HSE06 search for a lower electronic state in our DFT code, 5 runs (109 atoms): 65 to 279 s each on one H100.", "screened hybrid single point in our DFT code (108 atoms): 43 s on one H200.", "screened hybrid single point with a search for a lower electronic state in our DFT code, 4 runs (109 atoms): 55 to 176 s each on one H100.", "rev-vdW-DF2 single point in our DFT code (108 atoms): 37 s on 16 vCPUs (AMD EPYC).", "rev-vdW-DF2 relaxation with a search for a lower electronic state in our DFT code, 4 runs (109 atoms): 135 to 598 s each on 16 vCPUs (AMD EPYC 9755).", "r²SCAN+rVV10 spin–orbit single point in our DFT code (108 atoms): 20 s on one H200.", "r²SCAN+rVV10 spin–orbit single point with a search for a lower electronic state in our DFT code, 4 runs (109 atoms): 37 to 69 s each on one H100."]}